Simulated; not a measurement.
{"formula": "RaSr2Bi2", "space_group": "P-3m1", "property": "relaxed structure and formation energy", "method": {"name": "r²SCAN+rVV10", "program": "our DFT code", "known_error": "On compounds with a large volume per atom in our tests, it missed measured formation enthalpies by 0.06 eV per atom and volumes by 1.7% on average."}, "notes": ["A learned potential took the relaxation's first steps, and DFT finished it. No distortion of lower symmetry was looked for, except any that an order of spins or orbitals brings, so the crystal may be unstable against one.", "The values with spin–orbit coupling rest on a further run, with no atom moved. All the others leave it out. In our tests on six compounds, our DFT code and VASP differed by 0.01 eV per atom on average in the coupling's effect on the formation energy.", "The hull is built from a list of measured and predicted phases of these elements, in the same method. Most of those were relaxed by a learned potential and then loosely by DFT, which in a few left the potential's cell as it was.", "Without spin–orbit coupling, which lowers free atoms of Tl, Pb, Bi and Po, the cohesive energy is too high.", "The formation energy is relative to bcc Ra, fcc Sr (ferromagnetic in r²SCAN+rVV10, unlike the real metal; the moments lower that metal by about 8 meV per Sr atom) and rhombohedral Bi.", "Our list of phases has no other structure of this formula, so none was compared.", "Nearly all the compounds of Ra from which the hull is built are copies of like elements' compounds, so a missing competing phase is likelier than usual.", "Radium has no stable isotope, so this crystal is radioactive.", "Without spin–orbit coupling, the gap in r²SCAN+rVV10 of a compound of Pb, Bi or Po can be far wider than the real one, as it is in PbTe and Bi₂Te₃.", "With spin–orbit coupling a gap in r²SCAN+rVV10 is usually too narrow, so it needn't be nearer the real one than the gap without."], "structure": {"cell": {"a": 5.526, "c": 8.632}, "sites": [["Ra", "1a", 0, 0, 0], ["Sr", "2d", "1/3", "2/3", 0.3557], ["Bi", "2d", "1/3", "2/3", 0.7584]], "relaxed_in": "r²SCAN+rVV10", "before_relaxation": {"source": "a guess, made by putting other elements into another crystal's structure, with its cell estimated from like compounds, by learned potentials and a fit to DFT's volumes", "space_group": "P-3m1", "cell": {"a": 5.594, "c": 8.573}, "sites": [["Ra", "1a", 0, 0, 0], ["Sr", "2d", "1/3", "2/3", 0.3538], ["Bi", "2d", "1/3", "2/3", 0.7565]]}}, "values": {"formation_energy_eV_per_atom": -1.093, "energy_above_hull_meV_per_atom": 0, "cohesive_energy_eV_per_atom": 3.22, "band_gap_eV": 1.27, "gap_is_direct": true, "least_direct_gap_eV": 1.27, "density_g_per_cm3": 5.96, "volume_Å3_per_atom": 45.66, "magnetic_order": "none", "formation_energy_with_spin_orbit_eV_per_atom": -1.077, "band_gap_with_spin_orbit_eV": 0.96, "least_direct_gap_with_spin_orbit_eV": 0.96, "dimensions_of_bonding": 3, "is_polar": false, "nearest_neighbours_Å": {"Sr–Bi": 3.34, "Ra–Bi": 3.81}, "neighbours": {"Ra": "6 Bi at 3.81 Å and 6 Sr at 4.43 Å", "Sr": "4 Bi (3 at 3.34 and 1 at 3.48 Å), 3 Sr at 4.05 Å and 3 Ra at 4.43 Å", "Bi": "4 Sr (3 at 3.34 and 1 at 3.48 Å) and 3 Ra at 3.81 Å"}, "lowest_mixture_of_other_formulas": [{"formula": "Sr3Bi2", "space_group": "R-3", "share_of_atoms": 0.667, "formation_energy_eV_per_atom": -1.116, "structure_is_by_analogy": true}, {"formula": "Ra3Bi2", "space_group": "I-42d", "share_of_atoms": 0.333, "formation_energy_eV_per_atom": -1.041, "structure_is_by_analogy": true}], "energy_above_that_mixture_meV_per_atom": -2}, "notes_on_the_results": {"notes": ["The relaxed crystal is itself among the listed phases, one built by analogy with a form of BaMg₂Bi₂.", "No moments survive from a start with parallel spins.", "The band gap is direct, at Γ."]}, "run_times": {"relaxation_and_ground_state": ["The learned potential PET-MAD, first guess at the structure, which DFT may not use (5 atoms): 10 s on 4 vCPUs (Intel Xeon).", "Our DFT code, r²SCAN+rVV10 single point, 2 runs (5 atoms): 14 s (36 k-points) and 52 s (48 k-points, spin-polarised) on 4 vCPUs (Intel Xeon).", "Our DFT code, r²SCAN+rVV10 relaxation (5 atoms, 48 k-points, 6 steps): 1.9 min on 4 vCPUs (Intel Xeon).", "Our DFT code, r²SCAN+rVV10 relaxation (5 atoms, 240 k-points, 5 steps): 26 s on 16 vCPUs (Intel Xeon).", "Our DFT code, r²SCAN+rVV10 single point with band energies, 3 runs (5 atoms, 48 k-points): from 16 s (bands at 19 k-points) to 18 s (bands at 10 k-points) on 4 vCPUs (Intel Xeon), summing to 52 s.", "Our DFT code, r²SCAN+rVV10+SOC single point with band energies (5 atoms, 36 k-points, bands at 9 k-points): 60 s on 4 vCPUs (Intel Xeon).", "Our DFT code, r²SCAN+rVV10+SOC single point with band energies (5 atoms, 36 k-points, with a search for the band edges over many further k-points): 54 s on 16 vCPUs (AMD EPYC).", "Together these used 42 vCPU-minutes."]}}